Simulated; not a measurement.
{"formula": "YNiPt", "space_group": "P-62m", "property": "orbital make-up of the electronic states", "method": {"name": "r²SCAN, with Löwdin's projections of the states", "program": "our DFT code", "known_error": "In our tests on 61 crystals, our DFT code and VASP agreed within 0.05 eV on a centre and 1 point on a share nine times in ten, but another choice of orbitals often changes a share by 10 to 60% of itself, and typically moves a centre by 0.1 eV, or by 0.3 for an early metal's d and 0.7 for a metal's p."}, "notes": ["Our DFT code projects the states on free atoms' orbitals, made orthogonal by Löwdin's method, and our own script averages over energy, so counts and shares are approximate.", "A shell's centre is the mean energy of the middle 80% of its filled states, over all its element's atoms, and its marks are the means around their 10% and 90% points. Its count includes its share of the bonds, so a formally empty shell has one too.", "Energies are from the Fermi level, and states are counted down to −12 eV, or −17 for Y 4d. A shell may have gaps between its marks, so its centre is a mean and needn't be a level. Weight in a distant band can pull a mark far out, and the centre too.", "Densities of states are of both spins, and are converged to about 5%, except beside narrow peaks and in dips. Those at the Fermi level are averaged over about 0.1 eV, so beside a steep edge they take in its tail.", "The rest of the states lies in shells that aren't named, such as most elements' outer s, or in no orbital, as between the atoms. Most metals' empty p shells aren't projected on, so their neighbours' counts and shares take in part of that weight.", "The d shell of Y is wide enough to take in part of the neighbours' states, so its weight in the filled states and at the Fermi level can be too high.", "These states are calculated without spin–orbit coupling, which would split Pt 5d."], "values": {"filled_shells": {"Y 4d": {"electrons_per_atom": 2.1, "centre_eV": -2.77, "lower_mark_eV": -5.1, "upper_mark_eV": -0.6}, "Ni 3d": {"electrons_per_atom": 8.9, "centre_eV": -1.64, "lower_mark_eV": -3.4, "upper_mark_eV": -0.6}, "Pt 5d": {"electrons_per_atom": 9.0, "centre_eV": -3.51, "lower_mark_eV": -4.9, "upper_mark_eV": -1.3}}, "states_at_the_fermi_level_per_eV_per_atom": 0.49, "mean_states_per_eV_per_atom_in_ranges_from_the_fermi_level": {"−1.5 to 0 eV": 1.39, "−0.3 to 0 eV": 0.45, "0 to 0.3 eV": 0.64, "0 to 1.5 eV": 0.62}, "shares_at_the_fermi_level_percent": {"Y 4d": 34, "Ni 3d": 29, "Pt 5d": 14, "the rest": 23}, "states_at_the_fermi_level_per_eV_per_atom_of_its_element": {"Y 4d": 0.51, "Ni 3d": 0.43, "Pt 5d": 0.21}}, "structure": {"cell": {"a": 6.829, "c": 3.886}, "sites": [["Y", "3f", 0.3973, 0, 0], ["Ni", "1a", 0, 0, 0], ["Ni", "2d", "1/3", "2/3", 0.5], ["Pt", "3g", 0.7543, 0, 0.5]], "relaxed_in": "r²SCAN", "starting_structure": "a calculated one from the Open Quantum Materials Database"}, "ground_state": {"method": "r²SCAN", "program": "our DFT code", "energy_above_hull_meV_per_atom": 103, "magnetic_order": "none"}, "notes_on_the_results": {"notes": ["Within 1.5 eV of the Fermi level the density of states, per eV and atom and averaged over about 0.1 eV, is highest (2.40) at −1.45 eV. It stays above half of that from −2.18 to −0.98 eV, which reaches beyond those 1.5 eV. Within 1.5 eV of the Fermi level it is lowest (0.43) at −0.10 eV."]}, "run_times": {"this_property": ["Our DFT code, r²SCAN single point with density of states (9 atoms, 324 k-points, 2,057-point k-mesh for the density of states): 2.1 min on 4 vCPUs (Intel Xeon)."]}}